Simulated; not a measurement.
{"formula": "La2O2Te", "space_group": "I4/mmm", "property": "orbital make-up of the electronic states", "method": {"name": "r²SCAN, with Löwdin's projections of the states", "program": "our DFT code", "known_error": "In our tests on 61 crystals, our DFT code and VASP agreed within 0.05 eV on a centre and 1 point on a share nine times in ten, but another choice of orbitals often changes a share by 10 to 60% of itself, and typically moves a centre by 0.1 eV, or by 0.3 for an early metal's d and 0.7 for a metal's p."}, "notes": ["Our DFT code projects the states on free atoms' orbitals, made orthogonal by Löwdin's method, and our own script averages over energy, so counts and shares are approximate.", "A shell's centre is the mean energy of the middle 80% of its filled states, over all its element's atoms, and its marks are the means around their 10% and 90% points. Its count includes its share of the bonds, so a formally empty shell has one too.", "What a shell has below the lowest energy that is counted, as in the 2s bands of N, O and F, is left out, so its count can be short.", "Energies are from the valence-band top, and states are counted down to −12 eV, or −17 for Te 5s. A shell may have gaps between its marks, so its centre is a mean and needn't be a level. Weight in a distant band can pull a mark far out, and the centre too.", "The shares of the highest filled and the lowest empty state are means over any states that are degenerate with them. Those within 0.3 eV can differ, since a flatter band nearby can outweigh that state.", "The rest of the states lies in shells that aren't named, such as most elements' outer s, or in no orbital, as between the atoms. Most metals' empty p shells aren't projected on, so their neighbours' counts and shares take in part of that weight.", "The d shell of La is wide enough to take in part of the neighbours' states, so its weight in the filled states can be too high.", "The f shell of La is empty in the free atom, so its count is mixed in from other states, and its weight in the filled states depends much on the projection.", "r²SCAN puts the empty f levels of La too low, so their share of the lowest empty states can be too high.", "These states are calculated without spin–orbit coupling, which would split Te 5p.", "The remaining notes are on the crystal's structure and ground state.", "The gap in r²SCAN is typically 20 to 30% too narrow, by our tests.", "With spin–orbit coupling a gap in r²SCAN is usually too narrow, so it needn't be nearer the real one than the gap without."], "values": {"filled_shells": {"La 5d": {"electrons_per_atom": 1.3, "centre_eV": -3.3, "lower_mark_eV": -5.4, "upper_mark_eV": -1.3}, "La 4f": {"electrons_per_atom": 0.2, "centre_eV": -2.56, "lower_mark_eV": -3.8, "upper_mark_eV": -0.8}, "O 2p": {"electrons_per_atom": 4.7, "centre_eV": -3.31, "lower_mark_eV": -4.0, "upper_mark_eV": -2.2}, "Te 5s": {"electrons_per_atom": 1.7, "centre_eV": -9.89, "lower_mark_eV": -10.1, "upper_mark_eV": -9.5}, "Te 5p": {"electrons_per_atom": 4.7, "centre_eV": -1.4, "lower_mark_eV": -2.7, "upper_mark_eV": -0.4}}, "shares_within_0.3_eV_of_the_valence_band_top_percent": {"Te 5p": 81, "La 5d": 10, "O 2p": 4, "La 4f": 4, "the rest": 2}, "shares_within_0.3_eV_of_the_conduction_band_bottom_percent": {"La 5d": 67, "La 4f": 14, "O 2p": 4, "Te 5p": 1, "the rest": 14}, "shares_of_the_highest_filled_state_percent": {"Te 5p": 81, "La 5d": 7, "O 2p": 6, "La 4f": 4, "the rest": 1}, "shares_of_the_lowest_empty_state_percent": {"La 5d": 54, "La 4f": 16, "O 2p": 11, "Te 5s": 3, "the rest": 17}}, "structure": {"cell": {"a": 4.131, "c": 13.159}, "sites": [["La", "4e", 0, 0, 0.3409], ["O", "4d", 0, 0.5, 0.25], ["Te", "2a", 0, 0, 0]], "relaxed_in": "r²SCAN", "starting_structure": "a measured one from the Crystallography Open Database"}, "ground_state": {"method": "r²SCAN", "program": "our DFT code", "energy_above_hull_meV_per_atom": 0, "magnetic_order": "none"}, "run_times": {"this_property": ["Our DFT code, r²SCAN single point with density of states (5 atoms, 7×7×7 k-mesh, 14×14×14 k-mesh for the density of states): 16 s on 4 vCPUs (AMD EPYC)."]}}